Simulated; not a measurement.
{"material": "amorphous Hf₇₀Sr₁₉Zr₁₁ oxide", "nominal_atomic_percent": {"Hf": 24.91, "O": 64.41, "Sr": 6.76, "Zr": 3.91}, "how_its_cells_were_made": "The learned potential PET-MAD-S 1.6 cooled 6 melts of about 101 atoms (starting temperature 4000 to 4500 K) at 88 to 99 K/ps, with its pressure corrected to DFT's, to 45% of their starting temperature, and then to 300 K in a few ps. VASP, in r²SCAN+rVV10 without spin, then relaxed each glass's atoms and volume at 0 K. Springs kept the hot anions from pairing. So fast a quench leaves more disorder than a real glass has, and the composition may really crystallise or unmix.", "cell": "Number 2 of 6. One cell's values scatter about the glass's.", "atoms_in_the_cell": {"Hf": 25, "O": 65, "Sr": 7, "Zr": 4}, "structure": {"method": "A learned potential's quench, last relaxed in r²SCAN+rVV10 by our DFT code.", "cubic_cell_side_angstrom": 11.104, "positions_angstrom": {"Hf": [[0.28, 8.99, 5.59], [3.51, 9.66, 6.48], [9.58, 3.36, 0.25], [6.48, 5.4, 10.97], [1.1, 5.47, 1.59], [8.72, 10.17, 7.09], [9.16, 10.49, 10.81], [0.86, 1.14, 0.54], [0.5, 9.15, 1.65], [9.25, 7.15, 0.82], [2.62, 6.77, 7.48], [6.71, 2.55, 2.92], [2.64, 10.41, 3.39], [3.5, 1.33, 8.88], [5.65, 0.08, 1.07], [6.73, 5.92, 3.3], [9.06, 6.91, 5.31], [0.93, 2.99, 8.45], [0.88, 1.32, 5.67], [9.58, 4.16, 3.35], [3.64, 6.72, 3.99], [0.74, 5.0, 5.54], [3.5, 5.15, 9.76], [4.0, 3.5, 1.28], [1.56, 2.73, 3.12]], "O": [[4.7, 0.79, 10.37], [1.03, 4.91, 7.55], [3.34, 10.5, 8.3], [7.05, 0.48, 2.62], [5.79, 4.44, 2.04], [5.83, 2.26, 4.67], [10.73, 2.56, 6.9], [2.47, 1.23, 4.08], [9.99, 5.05, 1.39], [7.76, 3.84, 10.78], [5.1, 10.69, 5.92], [5.32, 9.29, 0.31], [7.9, 0.1, 5.45], [4.06, 5.33, 7.81], [2.53, 5.99, 5.51], [7.1, 7.23, 4.86], [10.8, 2.17, 4.02], [8.99, 6.24, 3.39], [4.61, 6.47, 11.03], [6.91, 6.39, 9.33], [1.71, 8.51, 7.0], [4.92, 1.97, 7.64], [7.52, 8.57, 7.57], [2.34, 6.76, 9.41], [7.14, 0.14, 7.94], [9.61, 6.23, 10.22], [0.26, 10.25, 11.04], [3.06, 4.1, 2.95], [0.02, 6.94, 5.41], [2.42, 4.66, 0.34], [2.52, 9.25, 1.46], [1.71, 3.28, 5.21], [3.54, 8.68, 4.52], [2.6, 6.68, 2.29], [0.87, 0.11, 2.32], [8.65, 5.92, 7.18], [10.21, 3.46, 9.33], [0.54, 4.78, 3.42], [10.65, 10.89, 6.23], [7.39, 6.5, 1.32], [9.54, 10.76, 8.92], [4.49, 10.49, 2.66], [8.68, 2.77, 2.15], [9.53, 9.24, 1.62], [0.37, 3.06, 1.33], [10.14, 8.48, 7.63], [7.6, 4.18, 3.95], [0.82, 9.06, 3.65], [5.33, 2.03, 1.54], [9.92, 1.32, 0.24], [0.23, 7.23, 1.11], [1.91, 10.5, 5.46], [2.01, 1.62, 7.29], [9.33, 8.9, 5.13], [5.21, 7.42, 2.74], [2.8, 3.33, 9.13], [1.41, 1.3, 9.73], [7.62, 2.9, 7.24], [2.62, 1.96, 1.37], [4.28, 7.98, 7.26], [5.12, 5.55, 4.63], [9.82, 4.59, 5.42], [5.02, 3.97, 10.55], [8.57, 8.54, 10.46], [7.32, 0.09, 10.97]], "Sr": [[6.7, 2.05, 9.52], [4.02, 3.59, 5.79], [6.1, 6.39, 6.98], [6.27, 9.54, 4.14], [9.38, 0.18, 3.44], [0.8, 10.08, 8.72], [5.8, 9.52, 9.07]], "Zr": [[4.13, 8.01, 1.14], [9.22, 3.88, 7.37], [6.4, 1.15, 6.33], [8.82, 7.36, 8.75]]}}, "density": {"method": "The volume that VASP's r²SCAN+rVV10 gave after the learned potential's quench.", "known_error": "It was 4% from the measured density (root mean square) in 45 oxide glasses and dense films.", "g_per_cm3": 7.86}, "thermal_conductivity": {"method": "Calculated by the harmonic theory of Allen and Feldman, in r²SCAN+rVV10 without spin, by our plane-wave PAW DFT code. That relaxed the cell's atoms again at its volume, to 0.003 eV/Å, and found its force constants by perturbation theory, at 500 eV and Γ. They were interpolated to 4×4×4 wavevectors, with the long-ranged forces of the Born charges. A mode's diffusivity sums its couplings to the others by the heat flux, and we gave that sum's delta function a Gaussian's standard deviation of 1 meV, which is four spacings of the lower half of the modes. The modes have Bose–Einstein statistics, and the structure is frozen at every temperature. Anharmonicity, the long free paths of sound waves, any electrons' heat and a film's interfaces are left out.", "known_error": "It usually reads low, and it failed its check on films. For about 55 bulk oxide glasses at room temperature, it gave a median 0.8 of the measured value, and 0.65 to 1.1 for eight in ten. About a quarter of those were measured as diffusivities, which we multiplied by our own heat capacities. For 19 oxide and nitride films the median was 0.8 too, but that range was 0.5 to 1.6, and it predicted the changes between one laboratory's films no better than assuming none. In–Zn and In–Ga–Zn oxides read 0.45 to 0.75, and no oxide of Hf or Zr could be checked. Other temperatures are nearly unchecked, and the cold values can be much lower still, as Si₃N₄'s was at 100 K.", "at_300_k_w_per_m_k": 0.764, "along_x_y_and_z_at_300_k_w_per_m_k": [0.784, 0.734, 0.774], "by_temperature_w_per_m_k": {"100 K": 0.403, "150 K": 0.541, "200 K": 0.641, "250 K": 0.713, "300 K": 0.764, "400 K": 0.827, "500 K": 0.862, "600 K": 0.882}}, "dielectric_response": {"method": "Perturbation theory in r²SCAN+rVV10 by our DFT code, on a shifted 2×2×2 mesh, with the ions' part from the harmonic modes at Γ. One soft mode can dominate that part in a cell.", "known_error": "These weren't themselves checked against measurements. In 356 oxide cells both constants were a median 2% above those of a method in VASP, whose static constant erred by about 25% against measured oxides. That one was 1.6 to 1.8 times too high for five of nine films with much La or Zr, and only 0.4 to 0.6 of the four highest measured constants, those of Nb₂O₅, SrTa₂O₆, LaLuO₃ and a bismuth borate.", "electronic_dielectric_constant": 4.04, "static_dielectric_constant": 17.9, "mean_born_charges_e": {"Hf": 4.85, "O": -2.45, "Sr": 2.59, "Zr": 5.01}}, "run_times": ["r²SCAN+rVV10 relaxation, perturbation theory with a field and Allen–Feldman sums in our DFT code (101 atoms): 882 s on 16 vCPUs (AMD EPYC)."]}